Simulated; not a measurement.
{"formula": "Cu2SiO3", "space_group": "Imm2", "property": "electronic permittivity and Born charges", "method": {"name": "HSE06 perturbation theory, with the ions held, on the structure from r²SCAN", "program": "dft", "known_error": "In our tests of HSE06 on 19 crystals without moments, the electronic permittivity was typically 2% from the measured one, and at worst 35% too low."}, "notes": ["The indices and the reflectance, at normal incidence, hold well below the gap and above the vibrations, and the polarisability is by Clausius and Mossotti's relation. A single permittivity is a mean over directions, and the single index and the reflectance follow from the mean electronic permittivity. The principal indices are listed lowest first, and the birefringence is their spread.", "Tensors have x along a and y in the plane of a and b, and a Born tensor is that of the atom at its site's listed position, with a row for each direction of the field. An element's sites are numbered in the structure's order.", "The remaining notes are on the crystal's structure and ground state.", "r²SCAN binds monovalent Cu in oxides too weakly against divalent Cu and the metal, by about 0.1 eV for each Cu atom in our test against measurement. So it makes Cu₂O unstable against CuO and Cu, though the real one is stable.", "r²SCAN puts Cu's and Ag's filled d levels too high, so such a compound's gap is typically 0.8 to 1.5 eV too narrow, and can close."], "caution": "Some of these results are doubtful; see the notes after them.", "structure": {"cell": {"a": 2.834, "b": 10.689, "c": 4.382}, "sites": [["Cu", "4d", 0, 0.278, 0], ["Si", "2a", 0, 0, 0.0418], ["O", "2b", 0, 0.5, 0.341], ["O", "4d", 0, 0.1264, 0.2458]], "relaxed_in": "r²SCAN", "starting_structure": "a guess, made by putting other elements into a known structure and scaling its cell"}, "values": {"electronic_permittivity": 3.96, "refractive_index": 1.99, "principal_refractive_indices": [1.913, 2.015, 2.039], "birefringence": 0.126, "reflectance_below_the_gap": 0.11, "electronic_polarisability_Å3_per_formula_unit": 7.87, "electronic_permittivity_tensor": [[4.06, 0, 0], [0, 3.66, 0], [0, 0, 4.16]], "born_charges_e": [{"site": "Cu", "mean": 1.04, "tensor": [[0.97, 0, 0], [0, 1.1, -0.43], [0, -0.35, 1.04]]}, {"site": "Si", "mean": 3.36, "tensor": [[3.57, 0, 0], [0, 4.05, 0], [0, 0, 2.46]]}, {"site": "O1", "mean": -1.92, "tensor": [[-2.47, 0, 0], [0, -1.76, 0], [0, 0, -1.52]]}, {"site": "O2", "mean": -1.76, "tensor": [[-1.53, 0, 0], [0, -2.25, -0.49], [0, -0.44, -1.51]]}]}, "ground_state": {"method": "r²SCAN", "program": "dft", "energy_above_hull_meV_per_atom": 231, "magnetic_order": "none"}, "notes_on_the_results": {"notes": ["Where the gap without exact exchange is narrow or closed, as it is here, HSE06's electronic permittivity can be far off.", "The structure's stability wasn't tested in HSE06. In r²SCAN a vibration at Γ is imaginary, at 117i cm⁻¹.", "The remaining notes are on the crystal's structure and ground state.", "The crystal's relaxation moved far from the starting structure."]}, "run_times": {"this_property": ["HSE06 single point (6 atoms, 135 k-points): 14 s on 16 vCPUs (AMD EPYC).", "HSE06 DFPT permittivity and Born charges with their ground state (6 atoms, 135 k-points, 240-point k-mesh for the field's response in a reduced basis, 400-point k-mesh for the sum of the electric susceptibility, 5×5×5 k-mesh for the exact exchange in that response): 19 min on 32 vCPUs (AMD EPYC).", "Together these used 10 vCPU-hours."]}}